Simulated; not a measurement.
{"formula": "AlTiN2", "space_group": "P4/mmm", "property": "dilute substitutional solute", "of": {"solute": "O", "on_the_site_of": "N"}, "method": {"name": "r²SCAN supercell, relaxed in a fixed cell and corrected for its strain", "program": "dft", "known_error": "In pure non-magnetic metals, plain r²SCAN missed 22 measured heats of solution by 0.13 eV on average and up to 0.5, 32 changes of volume by 0.6 Å³ and up to 3.8, with transition metals' the worst, and 18 bindings with a vacancy by 0.07 eV and up to 0.2, and all three heats at saturation were 0.3 to 0.7 eV too high; no compound was checked."}, "notes": ["One atom of O took the place of one of N in a supercell of 72 atoms that repeats every 9.3 Å, and the atoms were relaxed in the fixed cell. Each of two unlike sites was calculated.", "No site between the atoms was calculated. Each relaxation kept its starting symmetry, so a lower form with less would have been missed. Zero-point motion and the entropy of vibrations are left out.", "An element's sites are numbered in the order in which the structure lists them."], "caution": "The crystal's structure or ground state is in some doubt; see the notes after the results.", "values": {"replaces": "N", "site": ["N", "1b", 0, 0, 0.5], "heat_of_solution_from_its_element_eV": -4.21, "chemical_potential_of_the_replaced_atom_for_that_heat_from_its_element_eV": -2.84, "heat_of_solution_at_saturation_eV": 1.02, "change_of_volume_Å3_per_solute_atom": 0.8}, "structure": {"cell": {"a": 2.927, "c": 4.204}, "sites": [["Al", "1a", 0, 0, 0], ["Ti", "1d", 0.5, 0.5, 0.5], ["N", "1b", 0, 0, 0.5], ["N", "1c", 0.5, 0.5, 0]], "relaxed_in": "r²SCAN", "starting_structure": "an ordered model of a disordered alloy, made by putting other elements into a structure from the Materials Project or the Crystallography Open Database and relaxing it with the learned potential PET-OMat"}, "ground_state": {"method": "r²SCAN", "program": "dft", "energy_above_hull_meV_per_atom": 267, "magnetic_order": "none"}, "notes_on_the_results": {"notes": ["Its heat of solution on N1 is −4.21 eV, counted from O₂ molecules, so dissolving it gives off heat. That is for the growth of the host that favours the solute most, with a chemical potential, counted from the element at 0 K, of −2.84 eV for N, in equilibrium with solid AlN from the Materials Project and solid AlTi₄N₃ from the Materials Project. It would be −3.89 eV on N2. At saturation the heat on N1 is 1.02 eV, with chemical potentials, counted from the elements at 0 K, of −5.24 eV for O and −2.84 eV for N, in equilibrium with solid TiN from the Materials Project, solid Al₂O₃ from the Materials Project and solid AlTi₄N₃ from the Materials Project. The higher that is, the less dissolves there. The other elements' sites weren't calculated, and may be cheaper. The host lies 267 meV per atom above its competing phases, which set the chemical potentials. Its own atoms' are on average that much higher, and one element's may be several times that, which would shift the heats.", "Relaxing moves the nearest atoms: 4 Ti by 0.08 Å outwards on average; 2 Al by 0.07 Å outwards on average. By the cell's stress and the host's bulk modulus, each atom of O would swell the crystal by 0.8 Å³, or 9% of a mean atom's volume. No moment was put on the solute.", "The remaining notes are on the crystal's structure and ground state.", "Another structure of this formula, one from the Materials Project in space group R-3m, lies 50 meV per atom below the crystal."]}, "run_times": {"this_property": ["Choice of a supercell: 2 s on 16 vCPUs (AMD EPYC).", "r²SCAN single point, 7 runs: from 11 s (4 atoms, 4,536 k-points) to 3.3 min (72 atoms, 252 k-points) on 16 vCPUs (AMD EPYC), summing to 8.0 min.", "r²SCAN relaxation in a fixed cell, 4 runs (72 atoms, 3×3×3 k-mesh): from 31 s (4 steps) to 39 s (7 steps) on 16 vCPUs (AMD EPYC), summing to 2.3 min.", "Together these used 2.8 vCPU-hours.", "Its runs, timed or not, include those on the perfect crystal, but not any shared ones behind its elements' energies and its competing phases."]}}